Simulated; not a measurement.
{"formula": "Na2AlVF7", "space_group": "Imma", "property": "magnetic ground state among collinear orders", "method": {"name": "r²SCAN+U (U = 1 eV on V)", "program": "dft", "known_error": "On oxides and halides with a U in our tests, it told rightly whether a magnet has a net moment or is an antiferromagnet in 158 of 184, missed measured ordered moments by 0.3 μB on average, and gave an order to 10 of 11 that really have none. Its competing phases and elements may have used any of our builds. Put on one zero, their energies agreed within 0.13 meV per atom in nine of ten, but about one magnetic run in fifty ended in another state."}, "notes": ["The moments are spins alone, and a site's is that within a sphere whose radius is about 0.4 of its atom's shortest bond.", "In our tests on five chlorides and bromides, the gap in r²SCAN with a U was up to 1.5 eV too narrow. We have tested no fluoride, whose gap may be several eV too narrow."], "caution": "Some of these results are doubtful; see the notes after them.", "values": {"magnetic_order": "antiferromagnetic", "kind_of_order_is_decided_in_this_method": true, "net_moment_μB_per_formula_unit": 0.0, "site_moments_μB": {"V": [2.24, -2.24]}, "list_of_orders": [{"order": "spins opposed in all of the V–V pairs at 3.54 Å, none at 6.31 Å and none at 7.42 Å", "energy_meV_per_magnetic_atom": -6.9}, {"order": "spins opposed in all of the V–V pairs at 3.54 Å, half at 6.31 Å and all at 7.42 Å", "energy_meV_per_magnetic_atom": -6.9}, {"order": "the ground state's order (spins opposed in all of the V–V pairs at 3.54 Å, all at 6.31 Å and none at 7.42 Å)", "energy_meV_per_magnetic_atom": -6.9}, {"order": "spins opposed in half of the V–V pairs at 3.54 Å, half at 6.31 Å and all at 7.42 Å", "energy_meV_per_magnetic_atom": -3.4}, {"order": "parallel spins", "energy_meV_per_magnetic_atom": 0}]}, "structure": {"cell": {"a": 7.052, "b": 10.24, "c": 7.418}, "sites": [["Na", "4a", 0, 0, 0], ["Na", "4c", 0.25, 0.25, 0.25], ["Al", "4b", 0, 0, 0.5], ["V", "4d", 0.25, 0.25, 0.75], ["F", "4e", 0, 0.25, 0.8943], ["F", "8h", 0, 0.0796, 0.2784], ["F", "16j", 0.1857, 0.111, 0.5611]], "relaxed_in": "r²SCAN+U (U = 1 eV on V)", "starting_structure": "a calculated one from the Open Quantum Materials Database"}, "ground_state": {"method": "r²SCAN+U", "program": "dft", "energy_above_hull_meV_per_atom": 14}, "notes_on_the_results": {"notes": ["By their coarse meshes of k-points, the list's energies can be several meV off.", "Spins are opposed in all of the V–V pairs at 3.53 Å. The spins form alternating (110) layers, 2.9 Å apart.", "This is the lowest state found from nine collinear starts. The list's distances and energies, per V, are from rougher runs with fewer k-points, on the structure relaxed from parallel spins. With the two compared states relaxed and with the full k-points, this state lies 8.0 meV per V below parallel spins. The order that is lowest in the list has no final run to set against this one, so the pattern of the opposed spins is in doubt. The list leaves out further states, from −3.4 up."]}}